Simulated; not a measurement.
{"formula": "MnO2", "space_group": "P4_2/m", "property": "band gap", "method": {"name": "HSE06, without phonons or spin–orbit coupling", "program": "dft", "known_error": "In our tests on 44 magnetic insulators of 3d metals, HSE06 missed the measured gap, mostly an edge of absorption, by 0.7 eV on average, and was usually too wide."}, "notes": ["HSE06's band edges were sought on its k-mesh, at points where the ground state's bands lie at or near their edges, and where its own levels pointed to a narrower gap. So a place that symmetry doesn't fix is usually taken from those bands, and is only rough.", "Excitations within a partly filled d shell can absorb light far below this gap.", "Coordinates of k are in the reciprocal axes of the conventional cell.", "The remaining notes are on the crystal's structure and ground state.", "r²SCAN+U can choose the wrong magnetic order, or give one to a crystal that really has none."], "caution": "The crystal's structure or ground state is in some doubt; see the notes after the results.", "structure": {"cell": {"a": 9.344, "c": 2.864}, "sites": [["Mn", "2c", 0, 0.5, 0], ["Mn", "4j", 0.2341, 0.0175, 0], ["O", "4j", 0.0842, 0.1525, 0], ["O", "4j", 0.1121, 0.6703, 0], ["O", "4j", 0.4049, 0.9051, 0]], "relaxed_in": "r²SCAN+U (U = 1.7 eV on Mn)", "starting_structure": "a calculated one from the Materials Project"}, "values": {"band_gap_eV": 3.17, "gap_type": "indirect", "least_direct_gap_eV": 3.26, "least_direct_gap_at": "near k = (0.17, 0.33, 0)", "sizes_of_the_largest_moments_within_atomic_spheres_μB": {"Mn": 2.7}}, "measured": ["Measured on MnO2 (phase not stated): band gap 0.25 eV.", "Measured on MnO2 (P42/mnm): band gap 0.26 eV (powder).", "Measured on MnO2 (β): band gap 0.26 eV (thermal gap from intrinsic conduction, intrinsic conductivity vs temperature).", "Measured on MnO2 (pyrolusite, P42/mnm): band gap 0.25 eV.", "Measured on MnO2 (β, P42/mnm): band gap 0.26 eV.", "Measured on MnO2 (rutile, P42/mnm): ordered moment 2.34 μB (for Mn, neutron scattering).", "Measured on MnO2 (P42/mnm): ordered moment 2.34 μB (for Mn)."], "ground_state": {"method": "r²SCAN+U", "program": "dft", "energy_above_hull_meV_per_atom": 27, "band_gap_eV": 2.02, "magnetic_order": "antiferromagnetic"}, "notes_on_the_results": {"notes": ["The remaining notes are on the crystal's structure and ground state.", "The crystal lies 27 meV per atom above another structure of this formula, a measured one (COD 1514234) in space group P4_2/mnm."]}, "run_times": {"this_property": ["HSE06 single point with band energies (18 atoms, 32 k-points, bands at 3 k-points, spin-polarised): 49 s on 16 vCPUs (AMD EPYC)."]}}